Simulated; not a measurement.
{"formula": "PbBiO2Cl", "space_group": "Cmcm", "property": "the gap and the moments in HISS, a hybrid with two range separations", "method": {"name": "a middle-range hybrid, starting from the crystal as relaxed in r²SCAN", "program": "dft", "run_in": "HISS", "in_general": "HISS has exact exchange only at middle range (Lucero et al., 2012). Spin–orbit coupling and zero-point motion are left out. Allowing for those, in our tests it usually beat HSE06 in main-group semiconductors above 1.5 eV (tetrahedral ones mostly within 0.3), copper and silver halides, and wide-gap ionic crystals, though there it stays too narrow. Narrower gaps were too wide, and transition-metal oxides' by up to 3 eV. The DFT code gives the levels and the moments, and our own scripts find the band edges among them.", "caveats": ["Spin–orbit coupling, which is left out, may narrow this gap. In our tests on 266 insulators with bismuth, pooled over methods from PBE and r²SCAN to hybrids and G₀W₀, it took 0.45 eV off the gap in the median, and up to 1.7.", "The authors of HISS fitted its three parameters partly to the band gaps of a small set of solids, and this crystal may have been among them."]}, "notes": ["The DFT code calculated the crystal as relaxed in r²SCAN, with no atom moved, in HISS, which has exact exchange only at middle range, on PBE: at most 36%, where two electrons are 0.8 Å apart, and none where they meet or are far apart."], "values": {"band_gap_by_HISS_in_eV": 3.55, "excess_of_the_least_direct_gap_over_the_band_gap_by_HISS_in_eV": 0}, "structure": {"cell": {"a": 5.649, "b": 12.501, "c": 5.592}, "sites": [["Pb", "4c", 0, 0.1064, 0.25], ["Bi", "4c", 0, 0.4118, 0.25], ["O", "8e", 0.2634, 0, 0], ["Cl", "4c", 0, 0.7549, 0.25]], "relaxed_in": "r²SCAN", "starting_structure": "a measured one from the Crystallography Open Database"}, "notes_on_the_results": {"notes": ["Band gap (HISS): 3.55 eV, direct, at Γ. The valence bands are as high at a point near k = (0.11, 0, 0.13), to within 0.01 eV. Spin–orbit coupling, which is left out, may narrow this gap. In our tests on 266 insulators with bismuth, pooled over methods from PBE and r²SCAN to hybrids and G₀W₀, it took 0.45 eV off the gap in the median, and up to 1.7. r²SCAN's own gap is 2.57 eV, from a point near k = (0.58, 0, 0.42) to Γ, and its least direct gap is 2.58 eV. Here k is in the reciprocal axes of the conventional cell."]}, "run_times": {"this_calculation": ["HISS single point with band energies (10 atoms, 48 k-points, bands at 5 k-points): 2.5 min on 16 vCPUs (AMD EPYC)."]}}